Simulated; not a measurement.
{"formula": "Ca6Sb3As", "space_group": "P2_1/c", "property": "band gap under pressure", "method": {"name": "r²SCAN+rVV10, from cells of slightly less and more volume with the shape and atoms relaxed, at 0 K", "program": "dft", "known_error": "In our tests of r²SCAN on nine mostly stiff crystals without moments, the gap's dE/d ln V was on average 1.0 eV from the measured one and its dE/dP 7 meV per GPa, though a soft crystal's error per GPa can be many times that."}, "notes": ["The slopes leave out spin–orbit coupling, which can change them.", "The remaining notes are on the crystal's structure and ground state.", "The gap in r²SCAN+rVV10 is typically 20 to 30% too narrow, by our tests."], "structure": {"cell": {"a": 7.615, "b": 8.109, "c": 13.138, "beta": 124.8}, "sites": [["Ca", "4e", 0.1299, 0.1819, 0.4367], ["Ca", "4e", 0.2421, 0.701, 0.4237], ["Ca", "4e", 0.4003, 0.073, 0.2574], ["Sb", "2a", 0, 0, 0], ["Sb", "4e", 0.2222, 0.0742, 0.7461], ["As", "2d", 0.5, 0, 0.5]], "relaxed_in": "r²SCAN+rVV10", "starting_structure": "a calculated one from the Alexandria database"}, "values": {"gap_slope_with_pressure_meV_per_GPa": -38.4, "gap_slope_with_log_volume_eV": 1.31, "least_direct_gap_slope_with_log_volume_eV": 1.31, "hydrostatic_bulk_modulus_GPa": 34.0}, "ground_state": {"method": "r²SCAN+rVV10", "program": "dft", "energy_above_hull_meV_per_atom": 73, "band_gap_eV": 1.28, "band_gap_with_spin_orbit_eV": 1.21, "magnetic_order": "none"}, "notes_on_the_results": {"notes": ["With 2% less and more volume (steps of 0.02 in ln V), and the shape and atoms relaxed, the pressure changes by +0.71 and −0.65 GPa, which is a bulk modulus of 34.0 GPa. Each 1% of volume changes a by 0.32%, b by 0.16% and c by 0.40%, and the angles too.", "The r²SCAN+rVV10 gap changes by −26 meV when squeezed and by +26 meV when stretched, so dE/d ln V is 1.31 eV and dE/dP is −38.4 meV per GPa.", "The gap stays direct, so the least direct gap has nearly the same slope."]}, "run_times": {"this_property": ["r²SCAN+rVV10 relaxation in a fixed cell, 9 runs (20 atoms, 60 k-points): from 13 s (3 steps) to 78 s (4 steps) on 16 vCPUs, summing to 5.2 min.", "r²SCAN+rVV10 single point with band energies, 3 runs (20 atoms, 18 k-points, bands at 47 k-points): 10 to 12 s each on 16 vCPUs (AMD EPYC), summing to 33 s.", "Together these used 91 vCPU-minutes."]}}